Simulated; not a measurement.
{"title": "NF₃ breaking its N–F bond, on bare wurtzite ZnO(10-10)", "sort": "an etchant's dissociation", "process": "chemical etching, by neutral molecules or atoms in a vacuum, with no ions, light or solvent", "equation": "the surface + NF₃(g) → F (on 1 Zn) + F (on 2 Zn) + NF (on 1 O), with the surface's Zn114–O121 formed, and Zn114–O122 parted", "notation": "A star marks an atom that is bound to the rest of the solid, a dot a dangling bond, and (g) one molecule or atom in the gas.", "surface": "bare wurtzite ZnO(10-10).", "molecules": ["NF₃, nitrogen trifluoride"], "series": [{"series": "A molecule breaks one of its bonds on a bare surface (the surface: bare wurtzite ZnO(10-10))", "what_changes": "the etchant", "here": "NF₃"}, {"series": "A molecule breaks one of its bonds on a bare surface (the etchant: NF₃)", "what_changes": "the surface and its site", "here": "bare wurtzite ZnO(10-10)"}], "method": {"slab": "The slab was cut from the bulk crystal, with 4 bilayers, of which the lowest 2 are held. Its back is bare and relaxed. For this record DFT relaxed all but the 64 held atoms of the slab's 128 (Zn₆₄O₆₄), in a periodic cell of 12.90 by 10.39 Å at 90° (1.34 nm²) that is 25 Å high. The cell's sides and the held atoms' places were set beforehand, with our DFT code, another plane-wave PAW code.", "dft": "Plane-wave PAW DFT in VASP 6.6.1, with a cutoff of 500 eV, the Γ point alone, Gaussian smearing of 0.01 eV and a dipole correction. Each gas is one molecule in a box, at the same cutoff. The PAW datasets are VASP's F_GW_new, N_GW_new, O_GW_new and Zn_GW, whose projectors are applied in real space on slabs. Structures were converged on r²SCAN+rVV10's own forces, to 0.03 eV/Å unless a doubt says otherwise, by our optimiser, in which a learned potential only chooses the next point. Each energy is then a single point from a fresh start, with its total moment held at a whole number. Where a closed shell on a slab had orbitals that polarise easily, or a narrow gap, a start with opposed moments was tried too, and a triplet if that won, if the gap was narrow or, in r²SCAN+rVV10, if one atom had filled and empty levels close together. A molecule with a small gap was tried at other total moments. Other methods began from r²SCAN+rVV10's moments, and on a slab kept an open shell's total. The lowest state is given, and that search can miss a lower one. The values in HSE06-D3(BJ), rev-vdW-DF2 and RPBE are such single points on r²SCAN+rVV10's structures, and not those methods' own minima or saddles. RPBE has no dispersion term, so can put a state that dispersion binds, as it does a large adsorbed molecule, far too high. Short launches in RPBE start each run, seed its spins, and print the charges of r²SCAN+rVV10's orbitals, which they then hold still. Their energies and forces, of which VASP can warn, aren't used. HSE06's exact exchange is on VASP's coarser grid (PRECFOCK = Fast), which by an estimate puts about 1% of such cases off by 0.02 to 0.05 eV, or over 10% of a small value.", "search": "Paths were searched with the potential PET-MAD (PET-MAD-S 1.6, learned from r²SCAN without spin), with D3(BJ) added. From 3 choices of reacting atoms it relaxed 112 poses with the bonds half made, tried to climb from 16 of them to saddles, and drove the bonds from 10 other starts, and found 14 paths, repeats included. 3 of the lowest paths were then tried in DFT. The record gives one that runs downhill from the gas if there is one, and otherwise the lowest, preferring those without side reactions. Each saddle has a negative curvature in DFT, and was followed down on both sides. A lower path, or another reaction altogether, may exist. Any barrier between the gas and the path's start wasn't searched for in DFT. Beside those counts, a second search from 40 new starts, with another learned potential, offered DFT no further path. The lowest product was sought from poses of the whole gas, and then by 199 relaxations in another learned potential, with the fragments set down at random sites or as in like cases' products. DFT relaxed 3 of the forms that those searches gave. The times that are listed leave out those searches' runs on the potentials.", "zero_point_terms": "They are harmonic, from the vibrations of 12 atoms at and around the reacting bonds, with all the others held. DFT's are from central differences of 0.03 Å, which soften the turning of an X–H, so that a free H₂'s or HF's reads up to about 200i cm⁻¹. "}, "known_errors": ["This sort of step hasn't been checked against measurements. Where 17 saddles from the same search were set against experiments, mostly for small molecules on silicon and metals, r²SCAN+rVV10's energy from the gas was off by 0.38 eV on average (70% of their mean size), and too low in 16. These checks, and any counts of repeated searches, are from calculations in our DFT code, another code. The quickest 26 of 28 steps that were searched afresh in both codes had the same sort of outcome, though in one a search found only a part of the path. Their r²SCAN+rVV10 barriers and other energies differed by a mean 0.018 eV (under 2%), and by at most 0.05 eV but for two reaction energies (0.13 and 0.28 eV), whose searches probably found different products. The other 2 weren't compared.", "In a random 44 steps with a whole barrier, a harder search from another seed moved that by a mean 0.04 eV (3%), and lowered no highest saddle by over 0.05 eV, but in two it found only a barrier 0.3 or 0.5 eV (5 or 48%) higher. Of eight with a partial or stray path, it lowered one by 1.05 eV (75% of those barriers' mean). Of 11 with no barrier, it gave a saddle in one. ", "Energies are electronic ones, extrapolated to no smearing, with no zero-point, thermal or entropy terms and no spin–orbit coupling. They hold for this slab and coverage, and the slab's size wasn't varied for this case.", "The usual search tries only some starts, at nearby pairs of sites, so for a dissociation it can miss a much easier route, such as an attack from another side or by a farther atom."], "doubts": ["Some of these results are doubtful; see the notes after them."], "reacting_bonds": {"mechanism_searched": "One N–F bond parts. The halves were drawn towards open atoms of the surface, but are free to end anywhere, or to part further.", "site_and_mechanism": "with F drawn to Zn and N to O", "bonds_to_break": ["F130–N129"], "pairs_that_the_search_drew_together": ["Zn113–F130", "O122–N129"]}, "outcome": "One saddle was found on the path. The lowest product found with no other bond of the gas parted is F (on 2 Zn) + NF₂ (on 1 O and 1 Zn).", "values": [{"quantity": "barrier", "definition": "The energy of the saddle less that of the path's start.", "eV": {"r²SCAN+rVV10": 0.34, "HSE06-D3(BJ)": 0.75, "rev-vdW-DF2": 0.27, "RPBE": 0.38}, "agreement": "The slab's 3 methods with dispersion span 0.48 eV, or 141% of r²SCAN+rVV10's value.", "zero_point_term_to_add_eV": {"r²SCAN+rVV10": -0.05}}, {"quantity": "saddle's energy from the gas", "definition": "The energy of the saddle less that of the reactants apart. It's negative where the saddle lies below the gas's level.", "eV": {"r²SCAN+rVV10": -0.08, "HSE06-D3(BJ)": 0.45, "rev-vdW-DF2": 0.0, "RPBE": 0.57}, "agreement": "The slab's 3 methods with dispersion disagree on the sign, and span 0.53 eV. RPBE, without dispersion, has the opposite sign to r²SCAN+rVV10.", "zero_point_term_to_add_eV": {"r²SCAN+rVV10": -0.01}}, {"quantity": "reverse barrier", "definition": "The energy of the saddle less that of the path's end.", "eV": {"r²SCAN+rVV10": 2.89, "HSE06-D3(BJ)": 3.1, "rev-vdW-DF2": 2.75, "RPBE": 3.02}, "agreement": "The slab's 3 methods with dispersion span 0.35 eV, or 12% of r²SCAN+rVV10's value.", "zero_point_term_to_add_eV": {"r²SCAN+rVV10": 0.01}}, {"quantity": "largest rise", "definition": "Each method's own largest rise from one state to a later one, between the reactants and the products, among the states that it calculated. In r²SCAN+rVV10 it's from the path's start to the saddle.", "eV": {"r²SCAN+rVV10": 0.34, "HSE06-D3(BJ)": 0.75, "rev-vdW-DF2": 0.27, "RPBE": 0.57}, "agreement": "The slab's 3 methods with dispersion span 0.48 eV, or 141% of r²SCAN+rVV10's value.", "zero_point_term_to_add_eV": {"r²SCAN+rVV10": -0.05}}, {"quantity": "adsorption energy", "definition": "The energy of the path's start less that of the reactants apart. It's negative where the gas binds, before it reacts. Only places near the reacting sites were searched.", "eV": {"r²SCAN+rVV10": -0.43, "HSE06-D3(BJ)": -0.3, "rev-vdW-DF2": -0.27, "RPBE": 0.18}, "agreement": "The slab's 3 methods with dispersion agree on the sign, and span 0.16 eV, or 37% of r²SCAN+rVV10's value. RPBE, without dispersion, has the opposite sign to r²SCAN+rVV10.", "zero_point_term_to_add_eV": {"r²SCAN+rVV10": 0.03}}, {"quantity": "reaction energy", "definition": "The energy of the path's end less that of the reactants apart. It's negative where the step releases energy. The product is the minimum in which this path ends, and may not be the lowest.", "eV": {"r²SCAN+rVV10": -2.97, "HSE06-D3(BJ)": -2.66, "rev-vdW-DF2": -2.75, "RPBE": -2.46}, "agreement": "The slab's 3 methods with dispersion agree on the sign, and span 0.31 eV, or 10% of r²SCAN+rVV10's value. RPBE, without dispersion, has the same sign as r²SCAN+rVV10.", "zero_point_term_to_add_eV": {"r²SCAN+rVV10": -0.02}}, {"quantity": "reaction energy to the lowest product found, with no further reaction", "definition": "The energy of the same bond's splitting, to the lowest product of a separate search over sites and conformers, which a learned potential proposed and DFT relaxed. No path to that product was calculated. This case's series take this value. In it N129 is bonded to O122, F131, F132 and Zn114; F130 is bonded to Zn113 and Zn119. The lowest product also has Zn114–O121 formed, and Zn114–O122 parted, which its energy includes. The path's own product is lower, but has reacted further.", "eV": {"r²SCAN+rVV10": -2.14, "HSE06-D3(BJ)": -1.84, "rev-vdW-DF2": -1.9, "RPBE": -1.42}, "agreement": "The slab's 3 methods with dispersion agree on the sign, and span 0.30 eV, or 14% of r²SCAN+rVV10's value. RPBE, without dispersion, has the same sign as r²SCAN+rVV10."}], "rate_constants": {"about": "log₁₀ of rates in s⁻¹ over one saddle at one site, by harmonic transition-state theory. Each takes its method's energies, and r²SCAN+rVV10's quantum vibrations of the atoms that the zero-point terms cover, with those under 50 cm⁻¹ raised to that. The spread is that of the methods with dispersion. It isn't the whole error, since tunnelling, other paths, anharmonic motion and the other atoms' entropy are left out. None is given where a barrier is too low for the theory, or from a molecule that the method binds by under 3kT. They haven't been checked against measurements, and aren't rates of growth or etching.", "tables": [{"of": "From the gas over the saddle. It's for a free site and an ideal gas at 1 Torr, and holds while adsorbed molecules mostly desorb again. None is given where they would mostly fill the site.", "rates": [{"celsius": 25, "log10_per_second": {"r²SCAN+rVV10": 2.6, "HSE06-D3(BJ)": -6.4, "rev-vdW-DF2": 1.2, "RPBE": -8.4}, "spread_in_decades": 9.0}, {"celsius": 250, "log10_per_second": {"r²SCAN+rVV10": 2.3, "HSE06-D3(BJ)": -2.8, "rev-vdW-DF2": 1.5, "RPBE": -3.9}, "spread_in_decades": 5.1}, {"celsius": 600, "log10_per_second": {"r²SCAN+rVV10": 2.4, "HSE06-D3(BJ)": -0.7, "rev-vdW-DF2": 1.9, "RPBE": -1.3}, "spread_in_decades": 3.1}]}, {"of": "From the path's start over the saddle. The molecule can desorb instead, so this doesn't rank gases by how readily they react.", "rates": [{"celsius": 25, "log10_per_second": {"r²SCAN+rVV10": 7.1, "HSE06-D3(BJ)": 0.3, "rev-vdW-DF2": 8.3, "RPBE": null}, "spread_in_decades": 8.0}, {"celsius": 250, "log10_per_second": {"r²SCAN+rVV10": 9.4, "HSE06-D3(BJ)": 5.5, "rev-vdW-DF2": 10.1, "RPBE": null}, "spread_in_decades": 4.6}, {"celsius": 600, "log10_per_second": {"r²SCAN+rVV10": 10.6, "HSE06-D3(BJ)": 8.3, "rev-vdW-DF2": 11.0, "RPBE": null}, "spread_in_decades": 2.7}]}, {"of": "Backwards from the path's end over the saddle.", "rates": [{"celsius": 25, "log10_per_second": {"r²SCAN+rVV10": -36.7, "HSE06-D3(BJ)": -40.4, "rev-vdW-DF2": -34.4, "RPBE": -39.1}, "spread_in_decades": 6.0}, {"celsius": 250, "log10_per_second": {"r²SCAN+rVV10": -15.8, "HSE06-D3(BJ)": -17.9, "rev-vdW-DF2": -14.5, "RPBE": -17.1}, "spread_in_decades": 3.4}, {"celsius": 600, "log10_per_second": {"r²SCAN+rVV10": -4.7, "HSE06-D3(BJ)": -5.9, "rev-vdW-DF2": -3.9, "RPBE": -5.5}, "spread_in_decades": 2.0}]}]}, "states": {"about": "All of these are r²SCAN+rVV10's, unless a key names another method. An atom's number is its place in the cell, and a bonded neighbour is any atom within about 1.3 times the sum of the covalent radii, which at a saddle can be a mere contact. Energies count from the surface before the step, with any arriving gas far away. An imaginary wavenumber is from DFT's curvature along a direction that the optimiser's model gave, so its size is roughly a lower limit. Stiff vibrations are the harmonic ones above 1300 cm⁻¹, of the atoms around the reacting bonds alone. A slab's gap and edges are those of the whole thin slab at its k-points, surface states and underside included, so they aren't the material's own. Where a molecule has no bound empty level, its LUMO is a state of its box. The dipole is the whole cell's, and is positive where its positive end is on top. Bader's charges are from VASP's smooth valence density, in basins that critic2 found, and in tests lay up to 0.23 e from those of our DFT code (about 6% of Si's, and 10% of H's). ", "in_order": [{"state": "the surface before the step", "is": "a minimum", "bonded_neighbours_Å": {"Zn113": "O121 1.84, O107 1.91, O105 1.91", "O122": "Zn114 1.84, Zn100 1.91, Zn98 1.91"}, "bader_charges_e": {"Zn113": 1.22, "O122": -1.22}, "gap_eV": {"r²SCAN+rVV10": 1.23, "HSE06-D3(BJ)": 2.51}, "band_edges_from_the_vacuum_eV": {"r²SCAN+rVV10": {"highest_filled": -5.91, "lowest_empty": -4.68}, "HSE06-D3(BJ)": {"highest_filled": -6.72, "lowest_empty": -4.21}}, "dipole_e_Å": -0.02}, {"state": "the arriving gas", "is": "a molecule of NF₃", "lengths_Å": {"F130–N129": 1.38}, "bonded_neighbours_Å": {"N129": "F132 1.38, F131 1.38, F130 1.38", "F130": "N129 1.38"}, "bader_charges_e": {"N129": 0.9, "F130": -0.3}, "homo_lumo_gap_eV": {"r²SCAN+rVV10": 8.01, "HSE06-D3(BJ)": 9.67}}, {"state": "the path's start", "is": "a minimum", "energy_eV": -0.43, "lengths_Å": {"F130–N129": 1.37, "Zn113–F130": 3.13, "O122–N129": 3.1}, "bonded_neighbours_Å": {"Zn113": "O121 1.86, O107 1.93, O105 1.93, N129 2.36", "O122": "Zn114 1.85, Zn100 1.91, Zn98 1.91", "N129": "F132 1.37, F131 1.37, F130 1.37, Zn113 2.36", "F130": "N129 1.37"}, "bader_charges_e": {"Zn113": 1.24, "O122": -1.21, "N129": 0.86, "F130": -0.28, "sum over the atoms from the gas": 0.01}, "gap_eV": {"r²SCAN+rVV10": 1.24, "HSE06-D3(BJ)": 2.52}, "dipole_e_Å": 0.12, "other_bonds_since_the_reactants": "Zn113–N129 formed"}, {"state": "the saddle", "is": "a saddle", "energy_eV": -0.08, "lengths_Å": {"F130–N129": 1.71, "Zn113–F130": 2.1, "O122–N129": 2.24}, "bonded_neighbours_Å": {"Zn113": "O121 1.87, O107 1.98, O105 1.98, F130 2.10", "O122": "Zn114 1.87, Zn100 1.94, Zn98 1.94", "N129": "F131 1.34, F132 1.34, F130 1.71", "F130": "N129 1.71, Zn113 2.10"}, "bader_charges_e": {"Zn113": 1.29, "O122": -1.14, "N129": 0.85, "F130": -0.46, "sum over the atoms from the gas": -0.16}, "gap_eV": {"r²SCAN+rVV10": 1.24, "HSE06-D3(BJ)": 2.47}, "dipole_e_Å": 0.01}, {"state": "the path's end", "is": "a minimum", "energy_eV": -2.97, "lengths_Å": {"F130–N129": 2.15, "Zn113–F130": 1.86, "O122–N129": 1.19}, "stiff_vibrations_per_cm": [1588], "bonded_neighbours_Å": {"Zn113": "F130 1.86, O121 1.93, O105 2.04, O107 2.06", "O122": "N129 1.19, Zn98 2.28", "N129": "O122 1.19, F132 1.43", "F130": "Zn113 1.86"}, "bader_charges_e": {"Zn113": 1.33, "O122": -0.67, "N129": 0.88, "F130": -0.68, "sum over the atoms from the gas": -0.86}, "gap_eV": {"r²SCAN+rVV10": 1.27, "HSE06-D3(BJ)": 2.55}, "dipole_e_Å": -0.52, "other_bonds_since_the_reactants": "Zn114–O121, Zn114–F131 and Zn120–F131 formed, and Zn100–O122, Zn114–O122 and N129–F131 parted"}]}, "structures": {"about": "Positions in Å of the reacting groups and the atoms that hold them, with the vacuum along +z. The minima and saddles are r²SCAN+rVV10's. The slab is periodic in its plane, so two bonded atoms may be printed a cell apart.", "the path's start": "Zn98 0.02 -0.02 14.50; Zn100 3.25 -0.02 14.50; O105 0.02 1.95 14.36; O107 3.24 1.95 14.36; Zn113 1.64 2.73 15.08; Zn114 1.63 -2.43 14.97; Zn120 -1.59 -2.42 14.98; O121 1.63 4.57 15.34; O122 1.63 -0.62 15.33; N129 1.59 1.81 17.26; F130 1.57 2.80 18.21; F131 0.50 1.05 17.60; F132 2.65 1.04 17.64", "the saddle": "Zn98 0.03 -0.01 14.47; Zn100 3.21 -0.01 14.47; O105 0.08 1.96 14.42; O107 3.17 1.96 14.42; Zn113 1.62 2.86 15.26; Zn114 1.62 -2.62 14.96; Zn120 -1.62 -2.39 14.99; O121 1.62 4.72 15.29; O122 1.62 -0.78 15.29; N129 1.62 0.75 16.92; F130 1.63 2.42 17.31; F131 0.59 0.35 17.68; F132 2.69 0.35 17.62", "the path's end": "Zn98 -0.23 0.10 14.31; Zn100 3.44 0.14 14.38; O105 0.07 2.00 14.37; O107 3.17 2.03 14.37; Zn113 1.60 2.84 15.42; Zn114 1.46 -3.56 15.48; Zn120 -1.35 -2.54 15.33; O121 1.58 4.77 15.24; O122 1.56 -0.49 15.59; N129 1.37 -0.32 16.75; F130 1.78 1.79 16.94; F131 0.19 -2.87 16.72; F132 2.54 -0.74 17.46"}, "notes_on_the_results": {"doubts": ["By the path's end, N129–F131 parted too. The search didn't ask for that, and the energies include it.", "Another proposed path, which might be lower, came to nothing in DFT. A self-consistent calculation didn't converge."]}, "run_times": ["search for the step's paths with the learned potential PET-MAD and D3(BJ) (132 atoms): 3,922 s on 16 vCPUs (AMD EPYC).", "starts for a second search with the learned potential PET-MAD and D3(BJ) (132 atoms): 376 s on 8 vCPUs (AMD EPYC).", "searches for saddles and their ends with a learned potential, and not DFT (132 atoms): 177 s on one shared H100.", "r²SCAN+rVV10 relaxation in VASP, with the learned potential PET-MAD choosing the steps, 7 runs (128 to 132 atoms): 732 to 1,617 s each on 32 vCPUs (AMD EPYC, Intel Xeon).", "r²SCAN+rVV10 single point in VASP, after a rough start in RPBE, 10 runs (128 to 132 atoms): 552 to 1,471 s each on 32 vCPUs (AMD EPYC, Intel Xeon).", "r²SCAN+rVV10 relaxation of a molecule in VASP, with the learned potential PET-MAD choosing the steps (4 atoms): 192 s on 8 vCPUs (AMD EPYC).", "r²SCAN+rVV10 single point of a molecule in VASP, after a rough start in RPBE (4 atoms): 182 s on 8 vCPUs (AMD EPYC).", "r²SCAN+rVV10 search for saddles and their ends in VASP, with the learned potential PET-MAD choosing the steps (132 atoms): 50,082 s on 32 vCPUs (AMD EPYC).", "rev-vdW-DF2 single point in VASP, after a rough start in RPBE, 5 runs (128 to 132 atoms): 597 to 4,926 s each on 16 vCPUs (AMD EPYC, Intel Xeon).", "RPBE single point in VASP, after a rough start in RPBE, 5 runs (128 to 132 atoms): 634 to 2,104 s each on 16 vCPUs (AMD EPYC, Intel Xeon).", "HSE06-D3(BJ) single point in VASP, after a rough start in RPBE, 5 runs (128 to 132 atoms): 1,175 to 7,438 s each on 32 vCPUs (AMD EPYC, Intel Xeon).", "rev-vdW-DF2 single point of a molecule in VASP, after a rough start in RPBE (4 atoms): 37 s on 8 vCPUs (AMD EPYC).", "RPBE single point of a molecule in VASP, after a rough start in RPBE (4 atoms): 19 s on 8 vCPUs (AMD EPYC).", "HSE06-D3(BJ) single point of a molecule in VASP, after a rough start in RPBE (4 atoms): 32 s on 8 vCPUs (AMD EPYC).", "r²SCAN+rVV10 force constants by finite differences in VASP, 4 runs (128 to 132 atoms): 9,687 to 18,512 s each on 32 vCPUs (AMD EPYC).", "r²SCAN+rVV10 force constants by finite differences in VASP (4 atoms): 621 s on 8 vCPUs (AMD EPYC)."]}